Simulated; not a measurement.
{"formula": "Fe7SnN2", "space_group": "P4/mmm", "property": "surface energy and work function", "of": {"face": "(1 0 1)", "terminations": ["FeSn, with Fe2N at 0.86 Å beneath it as cut", "Fe2N, with 2 Fe at 0.87 Å beneath it as cut"]}, "method": {"name": "r²SCAN on a slab", "program": "dft", "known_error": "In our r²SCAN tests on four faces of Fe and Ni, work functions were 0.25 to 1.0 eV too low, and Fe's mean surface energy matched measurement; other magnets' are untested."}, "notes": ["The slab was started in the crystal's magnetic order, and no other was tried at the face.", "The surface stress is rough: in our test on one face of a metal, it went from 0.8 to 1.9 N/m with the mesh and the thickness.", "The moments are sizes, for each element's outermost atoms, however deep those lie. Each is within a sphere whose radius is about 0.4 of its atom's shortest bond, so a change in that bond at the face changes the value by that alone.", "The slab's two sides differ, so its energy and stress are their means, and any pair of numbers is in the order of the terminations.", "The slab is bare and stoichiometric. A learned potential (PET-OMat) chose its cut and starting positions, from which r²SCAN relaxed it, with its middle held. A reconstruction may have been missed, and no other thickness was tried.", "The values leave out spin–orbit coupling.", "The remaining notes are on the crystal's structure and ground state.", "The search of magnetic orders also led to another form, with space group P4/mmm and 11.73 Å³ per atom, which is 5 meV per atom lower.", "r²SCAN can give a metal moments that are too large, or that the real one lacks, and can choose the wrong order."], "structure": {"cell": {"a": 3.87, "c": 7.703}, "sites": [["Fe", "1a", 0, 0, 0], ["Fe", "1b", 0, 0, 0.5], ["Fe", "1c", 0.5, 0.5, 0], ["Fe", "4i", 0, 0.5, 0.2364], ["Sn", "1d", 0.5, 0.5, 0.5], ["N", "2g", 0, 0, 0.2478]], "relaxed_in": "r²SCAN", "starting_structure": "a calculated one, made by putting other elements into a structure from the Materials Project or the Crystallography Open Database and relaxing it with the learned potential PET-OMat", "slab": {"atoms": 30, "thickness_A": 10.4, "surface_cell": {"a": 3.87, "b": 8.62, "gamma": 90.0}}}, "values": {"mean_surface_energy_J_per_m2": 1.55, "work_function_eV": [4.25, 4.07], "mean_tensile_surface_stress_averaged_over_directions_N_per_m": 1.6, "outer_atoms_move_out_from_slab_middle_A": [{"Fe": -0.31, "Sn": 0.16}, {"Fe": {"least": -0.31, "greatest": -0.04}, "N": 0.09}], "moment_within_spheres_of_topmost_atoms_μB": [{"Fe": 2.85}, {"Fe": 2.83}], "their_moment_within_spheres_in_the_crystal_μB": [{"Fe": 2.51}, {"Fe": 2.45}]}, "ground_state": {"method": "r²SCAN", "program": "dft", "energy_above_hull_meV_per_atom": 94, "magnetic_order": "ferromagnetic"}, "notes_on_the_results": {"notes": ["The cut breaks 42.0 Fe–Fe (2.66 to 2.80 Å), 18.0 Fe–Sn (2.74 to 2.80 Å) and 9.0 Fe–N (1.91 to 1.94 Å) bonds per nm², for the two new faces together.", "Another cut of this face gives 1.48 J/m², as the mean of its two sides.", "Another cut of this face gives 1.51 J/m²."]}, "run_times": {"this_property": ["The learned potential PET-OMat, first guess at the structure, which DFT may not use (10 atoms): 8 s on 4 vCPUs (AMD EPYC).", "The learned potential PET-OMat, screening and relaxations of candidate slabs, 3 runs (at most 96 atoms): from 38 s (1 face) to 3.4 min (12 faces) on 16 vCPUs, summing to 5.0 min.", "r²SCAN relaxation in a fixed cell, 5 runs (spin-polarised, cell with vacuum): from 1.9 min (20 atoms, 100 k-points, 6 steps) to 22 min (60 atoms, 25 k-points, 12 steps) on 16 vCPUs (Intel Xeon), summing to 35 min.", "r²SCAN single point, 9 runs (spin-polarised): from 28 s (10 atoms, 1,764 k-points) to 6.7 min (30 atoms, 98 k-points, cell with vacuum) on 16 vCPUs (Intel Xeon), summing to 26 min.", "Together these used 18 vCPU-hours.", "These runs were for 5 cuts of its faces together."]}}